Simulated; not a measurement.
{"formula": "Bi2MoO6", "space_group": "Pca2_1", "property": "electric field gradients and quadrupole couplings", "method": {"name": "r²SCAN", "program": "dft", "known_error": "In our tests on 74 crystals, 83 quadrupole couplings of various elements lay typically 10% from the measured ones, and within 25% four times in five, though small ones can be far off."}, "notes": ["The gradients are for atoms at rest. Vzz is the tensor's principal value of largest size. A coupling is the size of eQVzz/h, for the isotope's tabulated quadrupole moment Q (Stone, IAEA, INDC(NDS)-0833, 2021, and for Bi arXiv:2503.19488). A site's number counts its element's sites in the structure's order. The gradients are calculated with harder PAW data than usual, which can change the gradients at elements other than Bi by about a tenth.", "Spin–orbit coupling is left out, which can move the gradients at and beside Bi. In our tests it moved some heavy elements' by next to nothing, and Bi's in Bi₂Se₃ by over half."], "caution": "Some of these results are doubtful; see the notes after them.", "structure": {"cell": {"a": 5.539, "b": 16.319, "c": 5.551}, "sites": [["Bi", "4a", 0.0257, 0.0772, 0.0123], ["Bi", "4a", 0.0234, 0.5771, 0.5], ["Mo", "4a", 0.0073, 0.7496, 0.9805], ["O", "4a", 0.0724, 0.6431, 0.8836], ["O", "4a", 0.0816, 0.1445, 0.4002], ["O", "4a", 0.1976, 0.272, 0.7143], ["O", "4a", 0.2229, 0.7714, 0.6376], ["O", "4a", 0.2355, -0.0004, 0.7256], ["O", "4a", 0.2356, 0.4996, 0.2111]], "relaxed_in": "r²SCAN", "starting_structure": "a measured one from the Crystallography Open Database"}, "values": {"sites": {"Bi1": {"Vzz_1e21_V_per_m2": -41.6, "asymmetry": 0.5, "Vzz_axis": "at 17° to its shortest bond (to O)", "isotope": "209Bi", "quadrupole_coupling_size_MHz": 425, "highest_NQR_line_MHz": 69.3}, "Bi2": {"Vzz_1e21_V_per_m2": -42.0, "asymmetry": 0.44, "Vzz_axis": "at 20° to its shortest bond (to O)", "isotope": "209Bi", "quadrupole_coupling_size_MHz": 429, "highest_NQR_line_MHz": 70.3}, "Mo": {"Vzz_1e21_V_per_m2": -18.7, "asymmetry": 0.31, "isotope": "95Mo", "quadrupole_coupling_size_MHz": 9.94, "highest_NQR_line_MHz": 2.93}, "O1": {"Vzz_1e21_V_per_m2": 3.09, "asymmetry": 0.99, "isotope": "17O", "quadrupole_coupling_size_MHz": 1.91, "highest_NQR_line_MHz": 0.507}, "O2": {"Vzz_1e21_V_per_m2": -3.17, "asymmetry": 0.83, "isotope": "17O", "quadrupole_coupling_size_MHz": 1.96, "highest_NQR_line_MHz": 0.534}, "O3": {"Vzz_1e21_V_per_m2": -2.34, "asymmetry": 0.57, "isotope": "17O", "quadrupole_coupling_size_MHz": 1.45, "highest_NQR_line_MHz": 0.411}, "O4": {"Vzz_1e21_V_per_m2": 2.36, "asymmetry": 0.67, "isotope": "17O", "quadrupole_coupling_size_MHz": 1.46, "highest_NQR_line_MHz": 0.408}, "O5": {"Vzz_1e21_V_per_m2": 3.68, "asymmetry": 0.96, "isotope": "17O", "quadrupole_coupling_size_MHz": 2.28, "highest_NQR_line_MHz": 0.605}, "O6": {"Vzz_1e21_V_per_m2": -3.67, "asymmetry": 0.98, "isotope": "17O", "quadrupole_coupling_size_MHz": 2.27, "highest_NQR_line_MHz": 0.604}}}, "ground_state": {"method": "r²SCAN", "program": "dft", "energy_above_hull_meV_per_atom": 0, "magnetic_order": "none"}, "notes_on_the_results": {"notes": ["By Löwdin's projections, Bi1's p orbital along the axis of Vzz holds 0.60 electrons, and the two across it 0.50 each on average; Bi2's p orbital along the axis of Vzz holds 0.61 electrons, and the two across it 0.50 each on average. These counts move charge from anions to cations, so they compare only between sites with like neighbours, and to about 0.03 electron. So small an imbalance says little about the gradient.", "Where the asymmetry is near 1, Vzz's sign and axis say little.", "The remaining notes are on the crystal's structure and ground state.", "Only estimates put some other structures of this formula higher, so one may still be lower. They rest partly on a stored DFT result in the DFT code's r²SCAN+rVV10, shifted by a fit to the scale of the DFT code's r²SCAN, and partly on a structure that a learned potential relaxed, and DFT didn't.", "Without spin–orbit coupling, a wide gap in r²SCAN of an oxide of Bi is typically within about 10% of the measured edge of absorption."]}, "run_times": {"this_property": ["r²SCAN single point with electric field gradients (36 atoms, 100 k-points, 800 eV cutoff): 1.8 min on 16 vCPUs (AMD EPYC).", "r²SCAN single point (36 atoms, 100 k-points): 50 s on 16 vCPUs (AMD EPYC).", "Together these used 42 vCPU-minutes."]}}